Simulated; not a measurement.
{"formula": "Cs3CoCl7", "space_group": "P2_1/c", "property": "band gap and magnetic moments under pressure", "method": {"name": "r²SCAN+U+rVV10 (U = 2.3 eV on Co), from cells of slightly less and more volume with the shape and atoms relaxed, at 0 K", "program": "dft", "known_error": "In our tests of r²SCAN on nine mostly stiff crystals without moments, the gap's dE/d ln V was on average 1.0 eV from the measured one and its dE/dP 7 meV per GPa, though a soft crystal's error per GPa can be many times that, and those tests say nothing of a magnet's slopes."}, "notes": ["The remaining notes are on the crystal's structure and ground state.", "In our tests on five chlorides and bromides, the gap in r²SCAN with a U was up to 1.5 eV too narrow.", "r²SCAN+U+rVV10 can choose the wrong magnetic order, or give one to a crystal that really has none.", "With a U, an order of the d orbitals can distort a crystal far more than it really does."], "caution": "Some of these results are doubtful; see the notes after them.", "values": {"gap_slope_with_pressure_meV_per_GPa": 24.6, "gap_slope_with_log_volume_eV": -0.47, "least_direct_gap_slope_with_log_volume_eV": -0.73, "log_moment_slope_with_log_volume": 0.47, "hydrostatic_bulk_modulus_GPa": 19.2}, "structure": {"cell": {"a": 7.095, "b": 10.357, "c": 9.008, "beta": 90.13}, "sites": [["Cs", "2a", 0, 0, 0], ["Cs", "4e", 0.4984, 0.1866, 0.6699], ["Co", "2c", 0, 0, 0.5], ["Cl", "2b", 0.5, 0, 0], ["Cl", "4e", 0.0017, 0.6753, 0.8511], ["Cl", "4e", 0.225, 0.0906, 0.3556], ["Cl", "4e", 0.2247, 0.5921, 0.1436]], "relaxed_in": "r²SCAN+U+rVV10 (U = 2.3 eV on Co)", "starting_structure": "a calculated one from the Alexandria database"}, "ground_state": {"method": "r²SCAN+U+rVV10", "program": "dft", "energy_above_hull_meV_per_atom": 85, "band_gap_eV": 0.46, "magnetic_order": "ferromagnetic"}, "notes_on_the_results": {"notes": ["With 2% less and more volume (steps of 0.02 in ln V), and the shape and atoms relaxed, in the same magnetic order, the pressure changes by +0.41 and −0.36 GPa, which is a bulk modulus of 19.2 GPa. Each 1% of volume changes a by 0.30%, b by 0.24% and c by 0.46%, and the angles too.", "The r²SCAN+U+rVV10 gap changes by +10 meV when squeezed and by −9 meV when stretched, so dE/d ln V is −0.47 eV and dE/dP is 24.6 meV per GPa.", "The least direct gap changes by +16 meV when squeezed and by −13 meV when stretched, so its dE/d ln V is −0.73 eV and its dE/dP is 38.2 meV per GPa.", "The integral of the spin density's size, which is 0.22 μB per atom, changes by −1.01% when squeezed and by +0.87% when stretched, so d ln m/d ln V is 0.47. The net moment doesn't change.", "A slope of under 1 eV in the volume is within the method's error, so even its sign is unsure.", "The remaining notes are on the crystal's structure and ground state.", "The crystal's structure is within 0.1 Å of space group Pbam.", "The crystal's relaxation began in space group P4/mbm with 22 atoms in the primitive cell, and didn't keep that symmetry."]}, "run_times": {"this_property": ["r²SCAN+U+rVV10 relaxation in a fixed cell, 9 runs (22 atoms, 72 k-points, spin-polarised): from 24 s (1 step) to 1.9 min (3 steps) on 16 vCPUs, summing to 7.5 min.", "r²SCAN+U+rVV10 single point with band energies, 3 runs (22 atoms, 72 k-points, spin-polarised): from 26 s (bands at 51 k-points) to 33 s (bands at 57 k-points) on 16 vCPUs (AMD EPYC), summing to 90 s.", "Together these used 2.4 vCPU-hours."]}}